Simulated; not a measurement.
{"formula": "Ca3Ag2InAl6", "space_group": "R-3m", "property": "optical response and colour of a metal", "method": {"name": "r²SCAN", "program": "dft", "known_error": "In our tests on 21 metals, its reflectance near 633 nm missed the measured one by 4 percentage points in the median, but by 19 to 28 in copper, TiN and AuAl₂, and in an earlier test by 38 in VN."}, "notes": ["The spectrum is that of independent particles, without local fields or spin–orbit coupling. The free electrons' damping isn't calculated, but taken as 0.1 eV. The transitions between bands are smeared by 0.1 eV, and their lifetimes, which would smooth peaks and dips, are left out.", "A reflectance is a flat surface's at normal incidence, and the colour is that of its mirror reflection in daylight. They and ε are means over polarisations. The film is free-standing and has that mean ε, and the sunlight is AM1.5G. The sphere is far smaller than the wavelength, and a value for a range is a mean over photon energy. The dip is the lowest clear local minimum from 390 to 750 nm, and its place is only rough.", "The lowest plasmon is taken as the first energy at which ε₁ rises through zero with an ε₂ under 2, or under 5 if that zero is sharp. The strongest peak of energy loss can lie far higher. Over 8 eV ε₁ often grazes zero, so the plasmon can be many eV wide, and another zero could have counted. Its energy hasn't been tested against measurement."], "values": {"unscreened_plasma_energy_of_free_electrons_eV": 4.7, "least_unscreened_plasma_energy_over_polarisations_eV": 3.69, "polarisation_of_plasmon_and_onset": "across c", "lowest_plasmon_eV": 12.5, "interband_onset_eV": null, "reflectance_percent": {"450 nm": 61, "550 nm": 61, "633 nm": 59, "650 nm": 59}, "permittivity_at_633_nm": {"ε1": -5.1, "ε2": 21}, "dip_in_reflectance": {"wavelength_nm": 400, "reflectance_percent": 56}, "interband_ε2": {"0.5 eV": 85, "0.75 eV": 53, "1 eV": 35, "1.25 eV": 28, "1.5 eV": 24, "2 eV": 20, "3 eV": 12, "5 eV": 4.4}, "plasmonic_quality_−ε1/ε2_at_633_nm": 0.25, "colour_CIELAB": {"L*": 82, "a*": -2, "b*": 0, "C*": 2}, "sunlight_absorbed_by_an_opaque_piece_percent": 34, "daylight_through_a_10_nm_film_percent": 21, "width_of_hyperbolic_range_eV": 0.0, "absorption_of_a_small_sphere_in_water_um2_per_um3": {"400 to 700 nm": 16, "700 to 1350 nm": 5.0}, "mean_interband_ε2_from_800_to_2500_nm": 41}, "structure": {"cell": {"a": 5.637, "c": 27.24}, "sites": [["Ca", "3a", 0, 0, 0], ["Ca", "6c", 0, 0, 0.1422], ["Ag", "6c", 0, 0, 0.3363], ["In", "3b", 0, 0, 0.5], ["Al", "18h", 0.1618, 0.8382, 0.2536]], "relaxed_in": "r²SCAN", "starting_structure": "a calculated one, made by putting other elements into a structure from the Materials Project or the Crystallography Open Database and relaxing it with the learned potential PET-OMat"}, "ground_state": {"method": "r²SCAN", "program": "dft", "energy_above_hull_meV_per_atom": 30, "magnetic_order": "none"}, "notes_on_the_results": {"notes": ["The free electrons' plasma energy is 4.70 eV (5.1 across c and 3.7 along c). The plasmon is given for light polarised across c, where the crystal conducts best. With the transitions between bands, the lowest plasmon lies at 12.50 eV, where that polarisation's ε₁ rises through zero and ε₂, with the free electrons' part, is 0.44.", "For light polarised across c, the ε₂ of the transitions between bands is already over 1 at 0.3 eV, the lowest energy that is looked at, so no onset is given. A clear window, in which it stays under 1 just above the plasmon, is looked for only where the plasmon lies under 5 eV.", "At 633 nm, depending on the polarisation, it reflects 57% across c and 62% along c, a contrast of 5 points.", "The absorption of a small sphere of it in water has no strong, clear peak between 0.5 and 5 eV, but rises to 110 μm² per μm³ by 5 eV. The sphere's plasmon needs ε₁ near −3.5 and a small ε₂."]}, "run_times": {"this_property": ["r²SCAN single point with independent-particle optics (12 atoms, 256 k-points, 139 bands, k·p interpolation between the k-points): 91 s on 4 vCPUs (AMD EPYC)."]}}